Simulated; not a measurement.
{"formula": "Cu2ZrF8", "space_group": "I222", "property": "piezoelectric response", "method": {"name": "r²SCAN, from the Berry phases and stresses of strained cells, the Born charges and the vibrations at Γ, at 0 K, with those charges from Berry phases, and with the electronic permittivity in HSE06, in its magnetic order", "program": "dft", "known_error": "In our tests of r²SCAN on three crystals like wurtzite, d₃₃ was 2 to 20% from the measured one, and a soft crystal's coefficients, or those whose electrons' and atoms' parts largely cancel, can be much further off; none of those tests was on a magnet."}, "notes": ["Perturbation theory here doesn't take r²SCAN with spin, so the electronic permittivity, on which k² and g rest in part, is HSE06's. In our tests HSE06's electronic permittivity was 5% below the measured one in MnO, and 7 to 25% below PBEsol+U's in four oxides.", "The coefficients are the independent ones of one domain, in Voigt's notation, with x along a and y in the plane of a and b. e is for a held strain, and d for a free crystal. Both change sign in the inverted crystal.", "The remaining notes are on the crystal's structure and ground state.", "r²SCAN can choose the wrong magnetic order, or give one to a crystal that really has none."], "caution": "Some of these results are doubtful; see the notes after them.", "structure": {"cell": {"a": 5.18, "b": 5.412, "c": 9.886}, "sites": [["Cu", "4i", 0, 0, 0.268], ["Zr", "2b", 0.5, 0, 0], ["F", "8k", 0.1699, 0.1974, 0.6022], ["F", "8k", 0.2202, 0.1417, 0.8642]], "relaxed_in": "r²SCAN", "starting_structure": "a calculated one from the Alexandria database"}, "values": {"largest_longitudinal_e_C_per_m2": 0.05, "largest_longitudinal_d_pC_per_N": 0.7, "largest_shear_d_pC_per_N": 2.5, "size_of_hydrostatic_d_pC_per_N": 0.0, "largest_longitudinal_g_mV_m_per_N": 10.4, "largest_thickness_coupling_k2_percent": 0.0, "largest_shear_thickness_coupling_k2_percent": 0.2, "largest_clamped_film_e31f_C_per_m2": 0.09, "largest_harvesting_figure_GPa": 0.12, "e_C_per_m2": {"e14": 0.0, "e25": -0.09, "e36": -0.02}, "d_pC_per_N": {"d14": -0.1, "d25": -2.5, "d36": -0.8}, "elastic_constants_GPa": {"C11": 21.9, "C12": 19.0, "C13": 45.7, "C22": 75.3, "C23": 52.5, "C33": 199, "C44": 39.5, "C55": 37.1, "C66": 26.7}}, "ground_state": {"method": "r²SCAN", "program": "dft", "energy_above_hull_meV_per_atom": 38, "magnetic_order": "antiferromagnetic"}, "notes_on_the_results": {"notes": ["The longitudinal e is largest in size along (x, y, z) = (0.58, 0.58, 0.58), at −0.05 C/m². Of that, −0.01 comes from the electrons with the atoms held, and −0.04 from the atoms' shifts.", "A plate's most nearly longitudinal thickness vibration has a coupling k² of under 0.1%, however the plate is cut. A shear thickness vibration's k² is up to 0.2%, with the normal along (x, y, z) = (0.00, 0.73, 0.69). Its motion is along (x, y, z) = (1.00, 0.00, 0.00), with an e of 0.06 C/m² in size and a stiffness at zero field of 31.6 GPa. The static permittivity along that normal is 7.7.", "In a film that its substrate holds in the plane, the transverse coefficient e₃₁,f, which is the charge on its faces for a stretch in the plane, is up to 0.09 C/m² in size, with the film's normal along b. With that normal, e₃₁,f is −0.09 C/m² for a stretch along (x, y, z) = (0.71, 0.00, 0.71), against +0.09 for one across that. Of the −0.09, +0.11 comes from the electrons with the atoms held, and −0.20 from the atoms' shifts, to which the vibration at 113 cm⁻¹ (81% Cu and 18% F, by kinetic energy) gives −0.35. The harvesting figure e₃₁,f²/ε is up to 0.12 GPa, with the normal along b, where the film's relative permittivity is 8.2.", "In size, the largest longitudinal d is 0.7 pC/N, along (x, y, z) = (0.58, 0.58, 0.58). The largest voltage coefficient g of a plate with electrodes on its faces, which is d over the free crystal's permittivity, both along its normal, is 10.4 mV m/N, along (x, y, z) = (0.60, 0.55, 0.58). The largest shear coefficient of any cut is 2.5 pC/N in size, with the field along b, and the shear in the plane normal to the field. The crystal isn't polar, so an equal pressure on all sides gives no polarisation.", "No total e here reaches 0.1 C/m², and two programs' values can differ by 0.02 C/m², so e and the figures that follow from it are rough.", "For comparison, the crystal was relaxed again and calculated wholly in PBEsol, with a U of 7 eV on Cu. Its volume there is 0.9% smaller. Its gap on the k-mesh is then 3.41 eV. That gives a largest longitudinal e of 0.13 C/m² and d of 1.9 pC/N. That relaxation, and any run in PBEsol with phonons or Berry phases, count in this record's times, but not in its values.", "The remaining notes are on the crystal's structure and ground state.", "Without a U, the gap in r²SCAN of a compound with moments on an open d shell can be several times too narrow."]}, "run_times": {"this_property": ["r²SCAN finite-difference Γ-point phonons with their ground state (22 atoms, 72 k-points, spin-polarised): 20 min on 16 vCPUs (Intel Xeon).", "r²SCAN single point with Berry-phase polarisation, 25 runs (22 atoms, spin-polarised): from 11 s (75 k-points) to 76 s (108 k-points) on 16 vCPUs, summing to 17 min.", "HSE06 single point (22 atoms, 18 k-points, spin-polarised): 98 s on 16 vCPUs (Intel Xeon).", "HSE06 DFPT permittivity and Born charges with their ground state (22 atoms, 18 k-points, further k-points of its own for the field's response, spin-polarised): 5.9 min on 32 vCPUs (Intel Xeon).", "PBEsol+U single point, 4 runs (22 atoms, spin-polarised): from 14 s (18 k-points, light settings) to 25 s (36 k-points) on 4 vCPUs (Intel Xeon), summing to 78 s.", "PBEsol+U single point (22 atoms, 144 k-points, spin-polarised): 12 s on 16 vCPUs (AMD EPYC).", "PBEsol+U search for the lowest filling of the orbitals, 2 runs (22 atoms, 8 k-points, spin-polarised, light settings): 8 to 44 s each on 4 vCPUs (Intel Xeon).", "PBEsol+U relaxation (22 atoms, 36 k-points, spin-polarised, 7 steps): 24 s on 16 vCPUs (Intel Xeon).", "PBEsol+U single point with band energies, 2 runs (22 atoms, 144 k-points, spin-polarised): 15 s (bands at 18 k-points) and 62 s (bands at 74 k-points) on 16 vCPUs.", "PBEsol+U DFPT Γ-point phonons, permittivity and Born charges with their ground state (22 atoms, 36 k-points, further k-points of its own for the field's response, spin-polarised): 3.0 min on 16 vCPUs (Intel Xeon).", "PBEsol+U single point with Berry-phase polarisation, 7 runs (22 atoms, 75 k-points, spin-polarised): 55 s to 1.7 min each on 4 vCPUs (Intel Xeon), summing to 9.0 min.", "Together these used 15 vCPU-hours."]}}